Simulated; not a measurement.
{"formula": "MgRuZn6", "space_group": "C2/m", "property": "Mössbauer parameters", "of": {"nucleus": "99Ru"}, "method": {"name": "r²SCAN", "program": "dft", "known_error": "In our tests its isomer shifts missed 11 measured ones by 0.06 mm/s on average, of a range of 1.9."}, "notes": ["The parameters are for atoms at rest. Velocities are for the γ ray of 89.4 keV. The coupling is eQVzz, for the excited level's tabulated quadrupole moment Q of +231 mb (Stone, IAEA, INDC(NDS)-0833, 2021).", "The isomer shift is against Ru metal, from the density at the nucleus by a straight line that is fitted to the measured shifts of 11 sites. Four of those are complex ions, which we calculated in salts of our own choice. We haven't compared this nucleus's calculated couplings with measured ones."], "values": {"sites": {"Ru": {"isomer_shift_mm_per_s": -0.65, "quadrupole_coupling_mm_per_s": -0.24, "Vzz_1e21_V_per_m2": -3.16, "asymmetry": 0.26, "Vzz_axis": "towards a neighbouring Zn"}}}, "structure": {"cell": {"a": 5.324, "b": 8.552, "c": 5.062, "beta": 97.49}, "sites": [["Mg", "2a", 0, 0, 0], ["Ru", "2b", 0, 0.5, 0], ["Zn", "4i", 0.2607, 0, 0.5154], ["Zn", "8j", 0.1765, 0.2548, 0.7507]], "relaxed_in": "r²SCAN", "starting_structure": "a calculated one from the Alexandria database"}, "ground_state": {"method": "r²SCAN", "program": "dft", "energy_above_hull_meV_per_atom": 79, "magnetic_order": "none"}, "notes_on_the_results": {"notes": ["By Löwdin's projections, Ru's d orbitals hold 8.14 electrons, and dxy + dx²−y² − (dxz + dyz)/2 − dz² is −0.05, with z along the axis of Vzz. These counts move charge from anions to cations, so they compare only between sites with like neighbours, and to about 0.03 electron. A positive imbalance makes Vzz more positive, but uneven p orbitals, which aren't counted, often outweigh it."]}, "run_times": {"this_property": ["r²SCAN single point with electric field gradients, 2 runs (8 atoms): 23 s (1,800 k-points) and 43 s (3,456 k-points) on 16 vCPUs (AMD EPYC).", "r²SCAN single point (8 atoms, 900 k-points): 15 s on 16 vCPUs (AMD EPYC).", "Together these used 22 vCPU-minutes."]}}